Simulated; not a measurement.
{"formula": "Ag3Sn", "space_group": "Pmmn", "property": "surface energy and work function", "of": {"face": "(0 1 0)", "termination": "half a plane of Ag, with AgSn at 1.50 Å beneath it as cut"}, "method": {"name": "r²SCAN on a slab", "program": "dft", "known_error": "In our r²SCAN tests, work functions were 0.2 eV too low on average and up to 0.7 (37 faces of 16 crystals), and five elements' mean surface energies within 21% of measurement; compounds' are untested."}, "notes": ["The surface stress is rough: in our test on one face of a metal, it went from 0.8 to 1.9 N/m with the mesh and the thickness.", "The cut leaves half of one plane on each side, and a face that ends in a whole plane can have very different values.", "The cut breaks 23.9 Ag–Ag (2.96 to 3.06 Å) and 23.9 Ag–Sn (2.97 to 3.04 Å) bonds per nm², for the two new faces together.", "The slab is bare and stoichiometric. A learned potential (PET-OMat) chose its cut and starting positions, from which r²SCAN relaxed it. A reconstruction may have been missed, and no other thickness was tried.", "The values leave out spin–orbit coupling.", "The remaining notes are on the crystal's structure and ground state.", "r²SCAN puts grey tin, the reference for Sn, about 0.1 eV per atom too far below white tin, the metal (against the real difference in Mehl et al., arXiv:2010.07168). So a metal's formation energy can be about 0.1 eV too high for each Sn atom, as our fit to measured intermetallics also finds, with a wide scatter. That changes its energy above the hull only where elemental Sn is a competing phase."], "values": {"surface_energy_J_per_m2": 0.8, "work_function_eV": 4.26, "tensile_surface_stress_averaged_over_directions_N_per_m": 0.7, "outer_atoms_move_out_from_slab_middle_A": {"Ag": -0.31}}, "structure": {"origin_choice": 2, "cell": {"a": 4.802, "b": 6.005, "c": 5.22}, "sites": [["Ag", "2a", 0.25, 0.25, 0.1736], ["Ag", "4e", 0.25, 0.0004, 0.6623], ["Sn", "2b", 0.25, 0.75, 0.1676]], "relaxed_in": "r²SCAN", "starting_structure": "a measured one from the Crystallography Open Database", "slab": {"atoms": 48, "thickness_A": 18.0, "surface_cell": {"a": 4.8, "b": 10.44, "gamma": 90.0}}}, "ground_state": {"method": "r²SCAN", "program": "dft", "energy_above_hull_meV_per_atom": 19, "magnetic_order": "none"}, "notes_on_the_results": {"notes": ["Another cut of this face gives 0.82 J/m², as the mean of its two sides.", "Another cut of this face gives 0.82 J/m²."]}, "run_times": {"this_property": ["The learned potential PET-OMat, first guess at the structure, which DFT may not use (8 atoms): 10 s on 4 vCPUs (AMD EPYC).", "The learned potential PET-OMat, screening and relaxations of candidate slabs, 3 runs (at most 112 atoms): from 12 s (1 face) to 87 s (12 faces) on 16 vCPUs (AMD EPYC), summing to 2.2 min.", "r²SCAN relaxation in a fixed cell, 6 runs (cell with vacuum): from 1.8 min (24 atoms, 42 k-points, 3 steps) to 34 min (48 atoms, 32 k-points, 4 steps) on 16 vCPUs, summing to 51 min.", "r²SCAN single point, 10 runs: from 9 s (8 atoms, 1,386 k-points) to 13 min (48 atoms, 72 k-points, cell with vacuum) on 16 vCPUs, summing to 28 min.", "Together these used 22 vCPU-hours.", "These runs were for 6 cuts of its faces together."]}}